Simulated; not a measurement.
{"material": "amorphous Be₀.₉Si₀.₁O₁.₁ on GaN", "family": "amorphous insulators on GaN and silicon carbide", "design": {"channel": "GaN", "host": "Be", "guest": "Si", "share": 0.1, "nitrogen": 0}, "what": "one cell of amorphous Be₀.₉Si₀.₁O₁.₁", "formula": "Be62O76Si7", "method": "Quenched from the melt with the learned potential PET-MAD, which also gave the vibrations, and relaxed with its cell in r²SCAN (our DFT code). The gap with vibrations is from one snapshot, so its difference from the gap at rest is noisy. A gap is at Γ. It passes over one filled level for every 20 anions, and up to as many empty ones that are spread over fewer than ten atoms. The optical permittivity is from r²SCAN in VASP.", "check_against_measurements": {"summary": "Barriers for holes were compared with 18 photoemission values from three groups, mostly of simple oxides on GaN. A change of insulator within one group's values was 0.63 eV off, against 1.03 eV for predicting no change, but among the metal oxides alone it was hardly better than predicting no change. Barriers for electrons failed the same check (1.6 eV off, no better than no change), and oxynitrides, the interface's own dipole and the other properties are unchecked.", "properties": {"barrier for holes": {"bar": "missed, with an error in a change of 0.63 eV, where 0.5 was allowed and predicting no change gives 1.03", "least_change_taken_as_resolved": "0.65 eV"}}, "failed": {"barrier for electrons": "an error in a change of 1.63 eV, against a bar of 0.50 and 1.60 for predicting no change"}}, "known_limit": "Against 12 measured cases on GaN and SiC, ten of this method's conduction edges were within about 0.8 eV, as often high as low. MgO's was about 3 eV too low, and that of an oxide of Al and Ti 1.5 eV too high. So a change in the barrier for electrons between insulators was no better than predicting none.", "caveats": ["By our own rule, a cell is partly crystallised if its cations' strongest Bragg peak is over half a perfect crystal's. Glassy ones have 0.15 to 0.4 of it, and some lie between.", "The hybrid's gaps of these glasses can miss those of real films by about 2 eV either way. Silica's is 9.9 eV against a measured 8.9 (Afanas'ev and Stesmans, 2000), and MgO's barriers on GaN are 2.3 eV for holes and 0.1 for electrons, against a measured 1.2 and 2.8 (Supardan and colleagues, 2019)."], "quench_ps": 15.0, "partly_crystallised": false, "density_g_cm3": 2.339, "optical_permittivity_zz": 2.568, "gap_ev": {"r2scan": 5.459, "hse06": 6.606, "dielectric_dependent_pbe0": 8.755, "dielectric_dependent_pbe0_with_vibrations": 8.538}, "cations": {"Be": {"anions_around": 3.435, "median_bond_angstrom": 1.593}, "Si": {"anions_around": 4.0, "median_bond_angstrom": 1.635}}, "largest_force_left_ev_angstrom": 0.059, "structure_from_learned_potential": {"lattice_angstrom": [[11.213, 0.0, 0.0], [0.0, 11.213, 0.0], [0.0, 0.0, 11.213]], "sites_fractional": [["O", 0.7249, 0.7028, 0.7991], ["Be", 0.363, 0.893, 0.5895], ["Be", 0.5431, 0.3222, 0.597], ["Be", 0.6465, 0.838, 0.0505], ["O", 0.7206, 0.1981, 0.3638], ["O", 0.5255, 0.0694, 0.8266], ["Be", 0.2737, 0.7204, 0.1532], ["Be", 0.386, 0.9329, 0.3942], ["Be", 0.2257, 0.7207, 0.412], ["Be", 0.8145, 0.791, 0.847], ["O", 0.4312, 0.9915, 0.511], ["O", 0.4145, 0.9823, 0.2685], ["O", 0.9275, 0.5983, 0.3948], ["Be", 0.127, 0.275, 0.7772], ["O", 0.9198, 0.0462, 0.3393], ["Be", 0.5281, 0.4605, 0.1967], ["Be", 0.3976, 0.5664, 0.505], ["O", 0.0649, 0.244, 0.3638], ["O", 0.3756, 0.2539, 0.8426], ["O", 0.9858, 0.8114, 0.2863], ["O", 0.0189, 0.3678, 0.76], ["Be", 0.4349, 0.7574, 0.0044], ["Be", 0.7835, 0.0638, 0.3237], ["O", 0.8421, 0.7768, 0.475], ["O", 0.2541, 0.5945, 0.5036], ["Si", 0.7367, 0.8808, 0.5126], ["Be", 0.1417, 0.6502, 0.5753], ["Be", 0.7114, 0.8997, 0.2532], ["Be", 0.0166, 0.295, 0.2394], ["O", 0.711, 0.9457, 0.3866], ["Be", 0.212, 0.2513, 0.3633], ["O", 0.2717, 0.3153, 0.4711], ["O", 0.1598, 0.1838, 0.6642], ["O", 0.7696, 0.8854, 0.9456], ["O", 0.5534, 0.9648, 0.0629], ["O", 0.0903, 0.4017, 0.5421], ["Be", 0.1716, 0.5636, 0.224], ["O", 0.2327, 0.9221, 0.6372], ["Be", 0.6874, 0.5254, 0.0645], ["O", 0.7937, 0.5776, 0.589], ["Be", 0.2385, 0.9445, 0.7674], ["Be", 0.2119, 0.1126, 0.923], ["Be", 0.0266, 0.8795, 0.7723], ["Be", 0.1995, 0.4465, 0.453], ["Be", 0.6082, 0.6906, 0.8602], ["Be", 0.2026, 0.3065, 0.5904], ["Be", 0.9212, 0.5256, 0.1621], ["O", 0.0996, 0.7591, 0.4923], ["Si", 0.5933, 0.2358, 0.2983], ["Be", 0.3504, 0.4524, 0.3062], ["O", 0.5011, 0.6113, 0.8118], ["O", 0.1988, 0.7001, 0.2742], ["O", 0.64, 0.4709, 0.9488], ["Be", 0.3992, 0.1206, 0.8278], ["Be", 0.8631, 0.0295, 0.697], ["Be", 0.3597, 0.3529, 0.7442], ["Be", 0.4859, 0.1145, 0.5071], ["O", 0.2919, 0.0425, 0.8392], ["O", 0.587, 0.5704, 0.1489], ["Si", 0.7998, 0.6355, 0.4579], ["Be", 0.5786, 0.1666, 0.7418], ["O", 0.2461, 0.3446, 0.0368], ["O", 0.8282, 0.3359, 0.8953], ["Be", 0.1566, 0.944, 0.1109], ["O", 0.5028, 0.6055, 0.5846], ["Be", 0.1038, 0.5626, 0.0295], ["Si", 0.0708, 0.0875, 0.6051], ["Be", 0.0096, 0.1157, 0.4114], ["Be", 0.9777, 0.7492, 0.4117], ["O", 0.7835, 0.9696, 0.612], ["O", 0.2087, 0.4642, 0.3136], ["O", 0.115, 0.9941, 0.2275], ["O", 0.7989, 0.5722, 0.1286], ["O", 0.8978, 0.5513, 0.8221], ["Be", 0.588, 0.4793, 0.3972], ["O", 0.8276, 0.0883, 0.817], ["Si", 0.942, 0.4209, 0.8706], ["O", 0.742, 0.0195, 0.1948], ["Be", 0.7172, 0.4649, 0.601], ["Be", 0.1169, 0.3142, 0.0202], ["O", 0.536, 0.1859, 0.6119], ["O", 0.703, 0.1073, 0.9861], ["O", 0.5629, 0.1784, 0.1721], ["Be", 0.176, 0.8919, 0.5109], ["O", 0.2276, 0.3783, 0.7155], ["Be", 0.9211, 0.4605, 0.3655], ["O", 0.109, 0.0202, 0.4818], ["O", 0.0631, 0.2258, 0.1283], ["O", 0.4242, 0.798, 0.6785], ["Si", 0.8204, 0.0223, 0.9514], ["O", 0.9657, 0.172, 0.5471], ["O", 0.0319, 0.4353, 0.9875], ["O", 0.1014, 0.6496, 0.9149], ["O", 0.6288, 0.7988, 0.5487], ["O", 0.565, 0.758, 0.9674], ["O", 0.169, 0.8096, 0.0718], ["O", 0.1862, 0.0603, 0.045], ["Si", 0.1869, 0.7633, 0.933], ["O", 0.6044, 0.3811, 0.2884], ["Be", 0.9989, 0.95, 0.2816], ["O", 0.6909, 0.5946, 0.3713], ["Be", 0.4067, 0.7164, 0.7854], ["O", 0.6467, 0.3838, 0.5124], ["Be", 0.452, 0.9137, 0.1572], ["Be", 0.9938, 0.3055, 0.4914], ["Be", 0.6897, 0.3908, 0.8434], ["O", 0.0046, 0.9976, 0.7005], ["O", 0.4841, 0.1832, 0.3816], ["O", 0.3002, 0.836, 0.4443], ["O", 0.399, 0.4601, 0.9531], ["Be", 0.5807, 0.0382, 0.9445], ["O", 0.4456, 0.5007, 0.3966], ["O", 0.6815, 0.789, 0.1808], ["O", 0.2703, 0.1744, 0.2659], ["O", 0.655, 0.2611, 0.7981], ["O", 0.9462, 0.039, 0.0119], ["Be", 0.7535, 0.3083, 0.4432], ["O", 0.9406, 0.7807, 0.7936], ["Be", 0.6909, 0.6463, 0.2076], ["O", 0.112, 0.2095, 0.9052], ["Be", 0.5297, 0.5258, 0.6956], ["O", 0.3918, 0.792, 0.1276], ["Be", 0.0474, 0.1295, 0.0225], ["O", 0.0384, 0.604, 0.1553], ["Be", 0.5129, 0.5118, 0.918], ["Be", 0.5256, 0.7384, 0.6023], ["Be", 0.7634, 0.2112, 0.8621], ["O", 0.0871, 0.5986, 0.6862], ["O", 0.1462, 0.8673, 0.8404], ["O", 0.9468, 0.4125, 0.2409], ["Be", 0.3216, 0.4618, 0.0754], ["Be", 0.778, 0.5875, 0.7423], ["O", 0.4653, 0.4024, 0.675], ["Be", 0.3962, 0.1216, 0.2816], ["Be", 0.006, 0.6476, 0.7954], ["Be", 0.3454, 0.3363, 0.9469], ["O", 0.4003, 0.4276, 0.1851], ["Be", 0.1688, 0.1218, 0.1839], ["Be", 0.0997, 0.4568, 0.677], ["O", 0.6794, 0.4798, 0.7302], ["Be", 0.6433, 0.0772, 0.1223], ["Be", 0.067, 0.7294, 0.2146], ["O", 0.3305, 0.744, 0.9038], ["O", 0.2413, 0.5811, 0.0949], ["O", 0.8725, 0.3696, 0.4572]]}, "structure_after_r2scan": {"lattice_angstrom": [[11.252, 0.116, -0.127], [0.116, 10.974, 0.057], [-0.127, 0.057, 11.334]], "sites_fractional": [["O", 0.7207, 0.7068, 0.7976], ["Be", 0.3639, 0.9004, 0.5949], ["Be", 0.5433, 0.3236, 0.5972], ["Be", 0.6453, 0.8356, 0.0529], ["O", 0.7211, 0.1964, 0.3659], ["O", 0.5287, 0.0644, 0.8258], ["Be", 0.272, 0.7194, 0.152], ["Be", 0.3837, 0.9297, 0.3947], ["Be", 0.2225, 0.72, 0.4097], ["Be", 0.8123, 0.7902, 0.8503], ["O", 0.4245, 0.995, 0.5096], ["O", 0.4171, 0.9788, 0.2704], ["O", 0.9256, 0.5998, 0.394], ["Be", 0.1277, 0.272, 0.7775], ["O", 0.922, 0.0494, 0.3367], ["Be", 0.5272, 0.4596, 0.1975], ["Be", 0.3978, 0.567, 0.5076], ["O", 0.0656, 0.2458, 0.3624], ["O", 0.3804, 0.2546, 0.8413], ["O", 0.9802, 0.8117, 0.2848], ["O", 0.0189, 0.3672, 0.7584], ["Be", 0.4351, 0.7543, 0.0063], ["Be", 0.7858, 0.0652, 0.3218], ["O", 0.8416, 0.7796, 0.4776], ["O", 0.2529, 0.5908, 0.5055], ["Si", 0.7349, 0.8859, 0.511], ["Be", 0.1401, 0.6496, 0.5743], ["Be", 0.713, 0.9002, 0.253], ["Be", 0.0164, 0.2939, 0.2369], ["O", 0.7103, 0.9486, 0.3833], ["Be", 0.2112, 0.2521, 0.3667], ["O", 0.2714, 0.3106, 0.4773], ["O", 0.1584, 0.1811, 0.6661], ["O", 0.7707, 0.8799, 0.9529], ["O", 0.554, 0.9662, 0.0639], ["O", 0.0892, 0.4038, 0.5412], ["Be", 0.1721, 0.5602, 0.2229], ["O", 0.2328, 0.9208, 0.6385], ["Be", 0.6849, 0.5244, 0.0639], ["O", 0.7946, 0.5775, 0.5894], ["Be", 0.2377, 0.9442, 0.7677], ["Be", 0.215, 0.1076, 0.9265], ["Be", 0.0234, 0.8821, 0.773], ["Be", 0.2013, 0.4469, 0.4552], ["Be", 0.6078, 0.69, 0.8611], ["Be", 0.201, 0.3045, 0.5926], ["Be", 0.9191, 0.5279, 0.1587], ["O", 0.0979, 0.7593, 0.4892], ["Si", 0.5942, 0.2357, 0.2982], ["Be", 0.3521, 0.4507, 0.3093], ["O", 0.5002, 0.6113, 0.8115], ["O", 0.1962, 0.6992, 0.2723], ["O", 0.6423, 0.4713, 0.9465], ["Be", 0.4021, 0.1175, 0.829], ["Be", 0.8603, 0.029, 0.6973], ["Be", 0.3603, 0.3533, 0.7413], ["Be", 0.4838, 0.1171, 0.5059], ["O", 0.2953, 0.0393, 0.8424], ["O", 0.5847, 0.5685, 0.1464], ["Si", 0.7998, 0.6362, 0.4589], ["Be", 0.5795, 0.1633, 0.7408], ["O", 0.2515, 0.338, 0.0339], ["O", 0.8313, 0.3331, 0.8922], ["Be", 0.1603, 0.9412, 0.1131], ["O", 0.5029, 0.6111, 0.5849], ["Be", 0.1026, 0.5621, 0.0283], ["Si", 0.0685, 0.0876, 0.6037], ["Be", 0.0104, 0.1179, 0.4104], ["Be", 0.9745, 0.7515, 0.4108], ["O", 0.7795, 0.9795, 0.607], ["O", 0.2102, 0.46, 0.3154], ["O", 0.1168, 0.9911, 0.2274], ["O", 0.7953, 0.5742, 0.1269], ["O", 0.8974, 0.5534, 0.8206], ["Be", 0.5874, 0.4822, 0.3988], ["O", 0.8273, 0.0806, 0.8196], ["Si", 0.9433, 0.4191, 0.8681], ["O", 0.7472, 0.0194, 0.1928], ["Be", 0.7155, 0.4664, 0.6023], ["Be", 0.1214, 0.3123, 0.0187], ["O", 0.5346, 0.1849, 0.6118], ["O", 0.7057, 0.1075, 0.9857], ["O", 0.5689, 0.1838, 0.1703], ["Be", 0.177, 0.8912, 0.5106], ["O", 0.2269, 0.3783, 0.7158], ["Be", 0.916, 0.4618, 0.3589], ["O", 0.1084, 0.0209, 0.4823], ["O", 0.0661, 0.2258, 0.1274], ["O", 0.4303, 0.8064, 0.6833], ["Si", 0.8229, 0.0179, 0.9553], ["O", 0.965, 0.1762, 0.5433], ["O", 0.0341, 0.4334, 0.9845], ["O", 0.102, 0.6492, 0.913], ["O", 0.628, 0.8046, 0.5472], ["O", 0.5644, 0.7561, 0.9684], ["O", 0.1713, 0.8084, 0.0679], ["O", 0.1926, 0.0579, 0.0486], ["Si", 0.1877, 0.7631, 0.9313], ["O", 0.6059, 0.384, 0.2926], ["Be", 0.999, 0.9516, 0.2779], ["O", 0.6901, 0.596, 0.3726], ["Be", 0.4082, 0.7216, 0.7873], ["O", 0.6473, 0.383, 0.5159], ["Be", 0.4542, 0.9115, 0.1587], ["Be", 0.9928, 0.3097, 0.489], ["Be", 0.6915, 0.3912, 0.8415], ["O", 0.0008, 0.9983, 0.6963], ["O", 0.4861, 0.1832, 0.3787], ["O", 0.2969, 0.8346, 0.4424], ["O", 0.4024, 0.461, 0.9595], ["Be", 0.5839, 0.0359, 0.9449], ["O", 0.4451, 0.5017, 0.3998], ["O", 0.6782, 0.7886, 0.1836], ["O", 0.2693, 0.1746, 0.2703], ["O", 0.6558, 0.2599, 0.7957], ["O", 0.95, 0.0358, 0.0137], ["Be", 0.753, 0.3083, 0.4434], ["O", 0.9362, 0.7851, 0.7954], ["Be", 0.6882, 0.6447, 0.2072], ["O", 0.1129, 0.2058, 0.9052], ["Be", 0.5295, 0.5285, 0.6958], ["O", 0.3923, 0.7889, 0.1275], ["Be", 0.0503, 0.1274, 0.0227], ["O", 0.0358, 0.6044, 0.1516], ["Be", 0.5131, 0.5109, 0.9184], ["Be", 0.5278, 0.7454, 0.6045], ["Be", 0.7639, 0.208, 0.8622], ["O", 0.0843, 0.602, 0.6849], ["O", 0.1442, 0.87, 0.839], ["O", 0.9435, 0.4125, 0.2371], ["Be", 0.3233, 0.4567, 0.078], ["Be", 0.7769, 0.5908, 0.7409], ["O", 0.4633, 0.4051, 0.6729], ["Be", 0.3943, 0.1196, 0.2867], ["Be", 0.005, 0.6494, 0.794], ["Be", 0.3491, 0.3362, 0.9451], ["O", 0.4005, 0.4242, 0.1903], ["Be", 0.1705, 0.1215, 0.1863], ["Be", 0.0977, 0.4576, 0.6757], ["O", 0.6785, 0.4826, 0.7291], ["Be", 0.6469, 0.08, 0.1212], ["Be", 0.0615, 0.7269, 0.2173], ["O", 0.3308, 0.7443, 0.9032], ["O", 0.2389, 0.5763, 0.0964], ["O", 0.8699, 0.3725, 0.4511]]}, "run_times": ["r²SCAN and HSE06 on the channel's crystal in our DFT code (4 atoms): 11 s on 16 vCPUs (Intel Xeon).", "melt, quench and vibrations of the glass with PET-MAD, 6 runs (145 atoms): 2,583 to 5,007 s each on 4 vCPUs (AMD EPYC).", "r²SCAN relaxation of the glass in our DFT code, 6 runs (145 atoms): 66 to 202 s each on 16 vCPUs (AMD EPYC).", "levels of the glass in our DFT code, once with HSE06 and twice with dielectric-dependent PBE0, 6 runs (145 atoms): 202 to 421 s each on 16 vCPUs (AMD EPYC, Intel Xeon).", "melt and quench of the insulator on the channel with PET-MAD, 10 runs (330 atoms): 1,390 to 1,966 s each on 16 vCPUs (AMD EPYC).", "r²SCAN relaxation of the stack in our DFT code, 10 runs (420 atoms): 330 to 718 s each on 16 vCPUs (AMD EPYC, Intel Xeon)."]}